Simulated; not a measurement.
{"formula": "TiCoAl2", "space_group": "Cmcm", "property": "Bader charges", "method": {"name": "r²SCAN, with Bader's analysis of the density", "program": "our DFT code", "known_error": "In our tests on over 100 crystals, our DFT code's and VASP's mean charges of an element differed by 0.01 e in the median, and by about 0.3 e at most, in perchlorates, where our DFT code's match a calculation with all the electrons."}, "notes": ["A Bader charge is not an oxidation state: in a salt it's usually smaller, and in an alloy it also counts how the atoms share the space.", "Our own script averages the atoms' charges, and gives any maximum of the density on a bond between two like atoms of a non-metal or metalloid to those atoms.", "Electrons between the atoms, as in an electride, count as an atom's unless the density has a maximum there.", "The remaining notes are on the crystal's structure and ground state.", "r²SCAN puts the magnetic metals Cr, Fe and Co too low in energy beside many of their compounds, so one that has been made can seem unstable, most of all where that element is among its competing phases."], "caution": "The crystal's structure or ground state is in some doubt; see the notes after the results.", "values": {"mean_charges_e": {"Ti": 1.31, "Co": -3.57, "Al": 1.13}, "mean_basin_volumes_Å3": {"Ti": 11.3, "Co": 25.8, "Al": 10.0}}, "structure": {"cell": {"a": 3.976, "b": 9.02, "c": 6.36}, "sites": [["Ti", "4c", 0, 0.0664, 0.25], ["Co", "4c", 0, 0.8056, 0.25], ["Al", "8f", 0, 0.3546, 0.0463]], "relaxed_in": "r²SCAN", "starting_structure": "a calculated one from the Alexandria database"}, "ground_state": {"method": "r²SCAN", "program": "our DFT code", "energy_above_hull_meV_per_atom": 103, "magnetic_order": "none"}, "notes_on_the_results": {"notes": ["The remaining notes are on the crystal's structure and ground state.", "Another structure of this formula, one from Alexandria in space group P4/mmm, lies 52 meV per atom below the crystal."]}, "run_times": {"this_property": ["Our DFT code, r²SCAN single point with Bader charges (8 atoms, 800 k-points): 42 s on 4 vCPUs (Intel Xeon)."]}}